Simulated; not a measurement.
{"formula": "Pd3Te2", "space_group": "Ibam", "property": "electric field gradients and quadrupole couplings", "method": {"name": "r²SCAN", "program": "our DFT code", "known_error": "In our tests on 74 crystals, 83 quadrupole couplings of various elements lay typically 10% from the measured ones, and within 25% four times in five, though small ones can be far off."}, "notes": ["The gradients are for atoms at rest. Vzz is the tensor's principal value of largest size. A coupling is the size of eQVzz/h, for the isotope's tabulated quadrupole moment Q (Stone, IAEA, INDC(NDS)-0833, 2021). A site's number counts its element's sites in the structure's order.", "Spin–orbit coupling is left out, which can move the gradients at and beside Te. In our tests it moved some heavy elements' by next to nothing, and Bi's in Bi₂Se₃ by over half."], "caution": "Some of these results are doubtful; see the notes after them.", "values": {"sites": {"Pd1": {"Vzz_1e21_V_per_m2": -4.73, "asymmetry": 0.88, "Vzz_axis": "along c (towards a neighbouring Pd)", "isotope": "105Pd", "quadrupole_coupling_size_MHz": 75.4, "highest_NQR_line_MHz": 20.3}, "Pd2": {"Vzz_1e21_V_per_m2": -1.87, "asymmetry": 0.33, "Vzz_axis": "at 13° to its shortest bond (to Te)", "isotope": "105Pd", "quadrupole_coupling_size_MHz": 29.8, "highest_NQR_line_MHz": 8.77}, "Te": {"Vzz_1e21_V_per_m2": -6.49, "asymmetry": 0.7}}}, "structure": {"cell": {"a": 6.565, "b": 10.977, "c": 5.554}, "sites": [["Pd", "4a", 0, 0, 0.25], ["Pd", "8j", 0.1493, 0.3904, 0], ["Te", "8j", 0.2509, 0.146, 0]], "relaxed_in": "r²SCAN", "starting_structure": "a calculated one from the Alexandria database"}, "ground_state": {"method": "r²SCAN", "program": "our DFT code", "energy_above_hull_meV_per_atom": 60, "magnetic_order": "none"}, "notes_on_the_results": {"notes": ["At Pd2, a coarser mesh of k-points changes the gradient by 7%.", "By Löwdin's projections, Pd1's d orbitals hold 9.35 electrons, and dxy + dx²−y² − (dxz + dyz)/2 − dz² is −0.03, with z along the axis of Vzz; Pd2's d orbitals hold 9.36 electrons, and dxy + dx²−y² − (dxz + dyz)/2 − dz² is +0.01, with z along the axis of Vzz. These counts move charge from anions to cations, so they compare only between sites with like neighbours, and to about 0.03 electron. A positive imbalance makes Vzz more positive, but uneven p orbitals, which aren't counted, often outweigh it.", "The gradient at Pd1 and Pd2 is what is left of large parts that cancel. In our repeats of gradients over 0.3 × 10²¹ V/m² that passed our other checks, our DFT code's and VASP's sizes differed by over a quarter at 3 of 36 sites of Pd and 12 of 55 of Pt.", "At Te, a coarser mesh of k-points may change the gradient by up to a quarter, or by 0.04 × 10²¹ V/m² where it is small.", "Where the asymmetry is near 1, Vzz's sign and axis say little.", "The remaining notes are on the crystal's structure and ground state.", "The crystal lies 60 meV per atom above another structure of this formula, one from OQMD in space group R32."]}, "run_times": {"this_property": ["Our DFT code, r²SCAN single point with electric field gradients, 2 runs (10 atoms): 16 s (960 k-points) and 38 s (2,025 k-points) on 16 vCPUs (AMD EPYC).", "Our DFT code, r²SCAN single point (10 atoms, 480 k-points): 51 s on 4 vCPUs (AMD EPYC).", "Together these used 18 vCPU-minutes."]}}